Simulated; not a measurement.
{"formula": "Sr3Mn2TcO9", "space_group": "P-3m1", "property": "magnetic ground state among collinear orders", "method": {"name": "r²SCAN+U (U = 1.7 eV on Mn)", "program": "dft", "known_error": "On oxides and halides with a U in our tests, it told rightly whether a magnet has a net moment or is an antiferromagnet in 158 of 184, missed measured ordered moments by 0.3 μB on average, and gave an order to 10 of 11 that really have none. Its competing phases and elements may have used any of our builds. Put on one zero, their energies agreed within 0.13 meV per atom in nine of ten, but about one magnetic run in fifty ended in another state."}, "notes": ["The moments are spins alone, and a site's is that within a sphere whose radius is about 0.4 of its atom's shortest bond. That holds only a third to three quarters of a 4d or 5d ion's spin.", "A label such as O1 counts that element's sites, in the structure's order.", "Moments that are too large can reverse the polarisation's sign, as they do in iron."], "caution": "Some of these results are doubtful; see the notes after them.", "structure": {"cell": {"a": 5.504, "c": 6.763}, "sites": [["Sr", "1a", 0, 0, 0], ["Sr", "2d", "1/3", "2/3", 0.3223], ["Mn", "2d", "1/3", "2/3", 0.8393], ["Tc", "1b", 0, 0, 0.5], ["O", "3e", 0.5, 0, 0], ["O", "6i", 0.165, 0.835, 0.6639]], "relaxed_in": "r²SCAN+U (U = 1.7 eV on Mn)", "starting_structure": "a calculated one from the Alexandria database"}, "values": {"magnetic_order": "ferrimagnetic", "kind_of_order_is_decided_in_this_method": true, "net_moment_μB_per_formula_unit": 5.88, "magnetisation_T": 0.39, "site_moments_μB": {"Mn": 3.2, "Tc": -0.79, "O1": -0.04}, "spin_polarisation_at_fermi_level_percent": -38, "list_of_orders": [{"order": "parallel spins on Mn with Tc opposed", "energy_meV_per_magnetic_atom": 0}, {"order": "spins opposed in none of the Mn–Mn pairs at 3.85 Å and half of the Mn–Tc pairs at 3.92 Å", "energy_meV_per_magnetic_atom": 53}, {"order": "spins opposed in 1/3 of the Mn–Mn pairs at 3.85 Å and 2/3 of the Mn–Tc pairs at 3.92 Å", "energy_meV_per_magnetic_atom": 99}, {"order": "spins opposed in all of the Mn–Mn pairs at 3.85 Å and all of the Mn–Tc pairs at 3.92 Å (0.9 μB on Tc)", "energy_meV_per_magnetic_atom": 222}]}, "ground_state": {"method": "r²SCAN+U", "program": "dft", "energy_above_hull_meV_per_atom": 11}, "notes_on_the_results": {"notes": ["By their coarse meshes of k-points, the list's energies can be several meV off.", "The polarisation is averaged over about 0.1 eV, and is negative since it favours the minority spin.", "Spins are parallel out to 3.85 Å, and opposed in all of the Mn–Tc pairs at 3.92 Å and in all at 5.48 Å. The pairs that O bridges at over 140° are Mn–O–Mn at 3.85 Å (180°), all parallel; and Mn–O–Tc at 3.92 Å (179°), all opposed.", "This is the lowest state found from 15 collinear starts. The list's distances and energies, per Mn or Tc atom, are from rougher runs with fewer k-points, on the structure relaxed from parallel spins. The list leaves out further states, from +105 up.", "The electrons with a U may settle in several states, and this is the lowest that a search found in this cell.", "The crystal comes out as a metal with its U, which suits insulators: a U favours moments, and an order of charges or orbitals that would open a gap can be missed."]}}